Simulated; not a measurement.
{"formula": "ScZr2", "space_group": "P6/mmm", "property": "optical response and colour of a metal", "method": {"name": "r²SCAN", "program": "dft", "known_error": "In our tests on 21 metals, its reflectance near 633 nm missed the measured one by 4 percentage points in the median, but by 19 to 28 in copper, TiN and AuAl₂, and in an earlier test by 38 in VN."}, "notes": ["The spectrum is that of independent particles, without local fields or spin–orbit coupling. The free electrons' damping isn't calculated, but taken as 0.1 eV. The transitions between bands are smeared by 0.1 eV, and their lifetimes, which would smooth peaks and dips, are left out.", "A reflectance is a flat surface's at normal incidence, and the colour is that of its mirror reflection in daylight. They and ε are means over polarisations. The film is free-standing and has that mean ε, and the sunlight is AM1.5G. The sphere is far smaller than the wavelength, and a value for a range is a mean over photon energy.", "The lowest plasmon is taken as the first energy at which ε₁ rises through zero with an ε₂ under 2, or under 5 if that zero is sharp. The strongest peak of energy loss can lie far higher. Over 8 eV ε₁ often grazes zero, so the plasmon can be many eV wide, and another zero could have counted. Its energy hasn't been tested against measurement."], "values": {"unscreened_plasma_energy_of_free_electrons_eV": 3.92, "least_unscreened_plasma_energy_over_polarisations_eV": 3.45, "polarisation_of_plasmon_and_onset": "along c", "lowest_plasmon_eV": 8.38, "interband_onset_eV": null, "reflectance_percent": {"450 nm": 64, "550 nm": 54, "633 nm": 52, "650 nm": 52}, "permittivity_at_633_nm": {"ε1": 5.7, "ε2": 22}, "interband_ε2": {"0.5 eV": 58, "0.75 eV": 40, "1 eV": 27, "1.25 eV": 22, "1.5 eV": 24, "2 eV": 22, "3 eV": 19, "5 eV": 5.9}, "colour_CIELAB": {"L*": 79, "a*": 0, "b*": -7, "C*": 7}, "sunlight_absorbed_by_an_opaque_piece_percent": 42, "daylight_through_a_10_nm_film_percent": 17, "width_of_hyperbolic_range_eV": 0.0, "absorption_of_a_small_sphere_in_water_um2_per_um3": {"400 to 700 nm": 9.8, "700 to 1350 nm": 5.9}, "mean_interband_ε2_from_800_to_2500_nm": 32}, "structure": {"cell": {"a": 5.013, "c": 3.174}, "sites": [["Sc", "1a", 0, 0, 0], ["Zr", "2d", "1/3", "2/3", 0.5]], "relaxed_in": "r²SCAN", "starting_structure": "a calculated one from the Alexandria database"}, "ground_state": {"method": "r²SCAN", "program": "dft", "energy_above_hull_meV_per_atom": 11, "magnetic_order": "none"}, "notes_on_the_results": {"notes": ["The free electrons' plasma energy is 3.92 eV (3.4 across c and 4.7 along c). The plasmon is given for light polarised along c, where the crystal conducts best. That polarisation's ε₁ first rises through zero at 1.20 eV, but with an ε₂ of 8.9 that is too damped to count as a plasmon. The lowest zero that is sharp, or has little loss, is the plasmon at 8.38 eV.", "Up to 8 eV, the mean ε₂ of the transitions between bands has a local peak of 30 at 2.5 eV. For light polarised along c, the ε₂ of the transitions between bands is already over 1 at 0.3 eV, the lowest energy that is looked at, so no onset is given. A clear window, in which it stays under 1 just above the plasmon, is looked for only where the plasmon lies under 5 eV.", "At 633 nm, by axis, ε is 2.6 + 27i across c and 12 + 14i along c. Depending on the polarisation, it reflects 57% across c and 42% along c, a contrast of 14 points by the unrounded values.", "Between 0.5 and 5 eV, a small sphere of it in water absorbs with its most prominent peak at 1.15 eV, where its cross-section for each volume is 7.1 μm² per μm³ and ε is −1.9 + 8.8i for the polarisation that absorbs most. By 5 eV that cross-section has risen further, to 84. The sphere's plasmon needs ε₁ near −3.5 and a small ε₂.", "From 2.52 eV to 2.90 eV, ε₁ is negative for one polarisation and positive for another, and that is the widest of several such stretches. But to count as hyperbolic it has to be larger in size than ε₂ in both, and no such range is 0.05 eV wide. Within that stretch it comes nearest at 2.60 eV, where ε is −5.6 + 34i across c and 3.4 + 21i along c."]}, "run_times": {"this_property": ["r²SCAN single point with independent-particle optics (3 atoms, 1,134 k-points, 54 bands, k·p interpolation between the k-points): 35 s on 4 vCPUs (Intel Xeon)."]}}